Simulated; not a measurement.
{"formula": "CsNaNpBr6", "space_group": "P-31c", "property": "orbital make-up of the electronic states", "method": {"name": "r²SCAN+U (U = 1 eV on Np), with Löwdin's projections of the states", "program": "dft", "known_error": "We haven't tested it with a U on an f shell, and without a U another choice of orbitals often changes a share by 10 to 60% of itself, and typically moves a centre by 0.1 eV, or by 0.3 for an early metal's d and 0.7 for a metal's p."}, "notes": ["The DFT code projects the states on free atoms' orbitals, made orthogonal by Löwdin's method, and our own script averages over energy, so counts and shares are approximate.", "A shell's centre is the mean energy of the middle 80% of its filled states, over all its element's atoms, and its marks are the means around their 10% and 90% points. Its count includes its share of the bonds, so a formally empty shell has one too.", "Energies are from the valence-band top, and states are counted down to −12 eV, or −17 for Cs 5p, Np 6d and Br 4p. A shell may have gaps between its marks, so its centre is a mean and needn't be a level. Weight in a distant band can pull a mark far out, and the centre too.", "The U lowers the filled states of the shell that it acts on and raises the empty ones, so these figures depend on its size.", "In reality the 5f states of Np are much changed by spin–orbit coupling and by correlation, which are left out, so their figures are only a rough guide.", "The shares of the highest filled and the lowest empty state are means over any states that are degenerate with them. Those within 0.3 eV can differ, since a flatter band nearby can outweigh that state.", "The rest of the states lies in shells that aren't named, such as most elements' outer s, or in no orbital, as between the atoms. Most metals' empty p shells aren't projected on, so their neighbours' counts and shares take in part of that weight.", "The empty d shell of Cs isn't projected on, so the other atoms' shares take in part of that weight.", "The d shell of Np is wide enough to take in part of the neighbours' states, so its weight in the filled states can be too high.", "These states are calculated without spin–orbit coupling, which would split Br 4p and Cs 5p.", "The remaining notes are on the crystal's structure and ground state.", "The ground state's moments on neptunium are the spins alone, without the orbital moments that spin–orbit coupling brings. The real moments on neptunium, and their order, may be quite different, or they may vanish.", "With spin–orbit coupling a gap in r²SCAN+U is usually too narrow, so it needn't be nearer the real one than the gap without.", "r²SCAN+U can choose the wrong magnetic order, or give one to a crystal that really has none."], "caution": "The crystal's structure or ground state is in some doubt; see the notes after the results.", "values": {"filled_shells": {"Cs 5p": {"electrons_per_atom": 6.0, "centre_eV": -6.54, "lower_mark_eV": -6.6, "upper_mark_eV": -6.5}, "Np 6d": {"electrons_per_atom": 2.2, "centre_eV": null, "lower_mark_eV": null, "upper_mark_eV": -1.3}, "Np 5f": {"electrons_per_atom": 3.8, "centre_eV": -0.83, "lower_mark_eV": -1.4, "upper_mark_eV": -0.1}, "Br 4p": {"electrons_per_atom": 5.4, "centre_eV": -1.02, "lower_mark_eV": -2.0, "upper_mark_eV": -0.2}}, "shares_within_0.3_eV_of_the_valence_band_top_percent": {"Br 4p": 84, "Np 5f": 16, "the rest": 1}, "shares_within_0.3_eV_of_the_conduction_band_bottom_percent": {"Np 5f": 83, "Br 4p": 15, "the rest": 2}, "shares_of_the_highest_filled_state_percent": {"Br 4p": 68, "Np 5f": 32, "the rest": 1}, "shares_of_the_lowest_empty_state_percent": {"Np 5f": 85, "Br 4p": 12, "the rest": 3}, "other_spins_edge_below_the_valence_band_top_eV": 0.2, "other_spins_edge_above_the_conduction_band_bottom_eV": 0.78, "top_and_bottom_have_opposite_spins": false}, "structure": {"cell": {"a": 7.45, "c": 16.142}, "sites": [["Cs", "2b", 0, 0, 0], ["Na", "2c", "1/3", "2/3", 0.25], ["Np", "2d", "2/3", "1/3", 0.25], ["Br", "12i", 0.0191, 0.374, 0.6503]], "relaxed_in": "r²SCAN+U (U = 1 eV on Np)", "starting_structure": "a calculated one from the Alexandria database"}, "ground_state": {"method": "r²SCAN+U", "program": "dft", "energy_above_hull_meV_per_atom": 20, "magnetic_order": "ferromagnetic", "kind_of_order_is_decided_in_this_method": false}, "notes_on_the_results": {"notes": ["Part of Np 6d lies far down, among the s bands, which pull its lower mark down to −13.3 eV, and can pull its centre too, which comes out at −3.33 eV, so neither is given as a value.", "The highest energy at which Cs 5p holds most of the states is −6.48 eV, and the next band begins 4.05 eV above that.", "The remaining notes are on the crystal's structure and ground state.", "The magnetic order is undecided, since the lowest states are too close to rank with confidence. The spins lie 7.4 Å or more apart and hardly couple, so they would be paramagnetic at all but the lowest temperatures.", "The electrons with a U may settle in several states, and this is the lowest that a search found in this cell."]}, "run_times": {"this_property": ["r²SCAN+U single point with density of states (18 atoms, 48 k-points, 324-point k-mesh for the density of states, spin-polarised): 54 s on 16 vCPUs (AMD EPYC)."]}}